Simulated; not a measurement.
{"material": "amorphous SiO₂/largely crystalline HfO₂ with an oxide layer of 75% Al and 25% Ba", "family": "dipole layers between amorphous silica and largely crystalline hafnia", "design": {"dopant": "Ba", "codopant": "Al", "share": 75}, "added_cations_1e14_per_cm2": {"Al": 5.44, "Ba": 1.81}, "method": "Learned potentials made this structure. NEP89 quenched the two films, and PET-MAD relaxed them, and then, with every mass set to 25 u, melted the middle of the stack at 5000 K, held it at 3200 K for 4.5 ps, cooled it to 1400 K in 9 ps and then to 100 K, and relaxed it. r²SCAN at 500 eV (PAW, Γ point, dipole correction) then relaxed it for up to 12 steps, towards 0.12 eV/Å. Atoms tagged 0 stayed where the potentials put them, and those tagged 2 moved as one body. The undoped stacks' and crystalline oxides' values were calculated beforehand in the DFT code, with the same PAW files. A threshold shift is the vacuum step of a blank, which is the same stack with a layer of HfO₂, less this stack's.", "check_against_measurements": "This method missed its check: for six elements, differences between mean shifts were 0.32 V off, where 0.25 was allowed and predicting no change gives 0.44. That supports a large change's direction, and not its size. The other quantities are unchecked. Measured with Al alone, in other stacks: +40 mV for each 10¹⁴/cm² (Suarez-Segovia et al., IEEE Electron Device Letters), and +0.12 V for 0.56 nm of its oxide (Zheng et al., IEEE Transactions on Electron Devices, 2022). No measured shift was compared for Ba.", "limits": "There is no silicon channel, gate metal or fixed charge, and the layer was put at the interface by hand. The potentials have no explicit long-range electrostatics. PET-MAD's energies favour large dipoles more than r²SCAN's do, so it probably exaggerates differences between layers. The slab's free faces can set its gap. The melt's height is fixed by an assumed volume for each oxide, which the added thickness mostly repeats.", "note": "This is one small glass. Its step scatters from glass to glass by 0.6 to 1.2 V, depending on the layer, so only the mean of many is a prediction. A state's shares are as the DFT code divides it among the atoms, and another division would give other shares.", "zero_of_the_shifts": "The blank only adds HfO₂ to HfO₂, which should shift nothing, yet its vacuum step lies 0.26 ± 0.05 V from that of the stack with no layer, for an unknown cause. So the zero of these shifts is unsure by about that much, and those from the blank were mostly more negative than the measured ones.", "threshold_shift_of_all_cells_V": {"mean": -0.43, "standard_error": 0.08, "cells": 127, "mean_from_the_stack_with_no_layer": -0.165}, "r2SCAN": {"vacuum_step_hafnia_less_silica_eV": 1.768, "slab_gap_eV": 2.054, "highest_filled_state_shares": {"O": 0.94, "Si": 0.0, "Hf": 0.04, "Ba": 0.0, "Al": 0.02}, "lowest_empty_state_shares": {"O": 0.67, "Si": 0.33, "Hf": 0.0, "Ba": 0.0, "Al": 0.0}, "threshold_shift_V": -2.775, "largest_force_left_eV_per_angstrom": 0.084, "dopants": {"Al": {"effective_coordination_number": 3.91, "oxygen_bond_angstrom": 1.762, "share_of_its_oxygens_on_Si": 0.24, "share_of_its_oxygens_on_Hf": 0.59}, "Ba": {"effective_coordination_number": 5.89, "oxygen_bond_angstrom": 2.782, "share_of_its_oxygens_on_Si": 0.15, "share_of_its_oxygens_on_Hf": 0.69}}, "Si_O_Si_bridges": 45, "oxygens_on_one_Si": 5, "O_O_bonds": 0}, "structure_from_the_learned_potentials": {"cell_angstrom": [10.5, 10.5, 29.0], "elements": "O Si O Si O O O O O O Si O Si O O O O Si O Si O O O Si O O Si O O O O Si Si Si O O Si O Si O O O O O O O Si Si Si O Si O Si Si O Si O O O O Si O Si Si O O O O O O Si O O Hf O O Hf Hf Hf Hf O Hf O O Hf O Hf Hf Hf Hf O Hf O O O Hf O O Hf Hf O O O O O O O O O O O Hf Hf O O O O O Hf O Hf Hf O Hf Hf O O O Hf O O O O O O O Hf O O O O O O O Ba O O O O O O O Al Al O Al Ba O O Al Al Al O", "tags": "0111001110100100101001000110011000001110001100011101000001111011111110112112122221121222211112211221122221221212112122212112111222211211111212111111111111111111111", "positions_angstrom": [[3.092, 1.121, 7.692], [1.477, 9.527, 13.378], [5.282, 5.9, 9.965], [6.065, 9.308, 11.039], [2.183, 6.984, 5.901], [3.866, 6.94, 7.942], [1.68, 2.329, 9.559], [10.428, 6.946, 10.633], [3.016, 1.368, 11.54], [9.058, 6.115, 8.61], [3.121, 10.311, 11.061], [5.565, 9.463, 7.534], [1.804, 0.98, 8.658], [0.055, 4.462, 9.318], [3.583, 2.873, 5.878], [0.832, 9.074, 6.54], [8.796, 1.294, 12.899], [8.568, 6.41, 7.1], [2.116, 10.257, 9.736], [7.041, 9.083, 8.096], [3.903, 4.361, 8.175], [0.371, 8.699, 12.543], [1.005, 6.893, 8.213], [4.42, 4.039, 6.661], [9.868, 6.897, 6.211], [5.959, 7.826, 11.723], [7.166, 1.364, 12.654], [9.535, 0.22, 5.532], [8.294, 2.97, 8.161], [0.125, 2.734, 14.418], [4.605, 9.854, 10.587], [8.001, 0.454, 6.064], [0.483, 0.132, 6.266], [3.167, 1.306, 6.087], [6.786, 10.088, 5.326], [8.024, 4.979, 6.477], [2.673, 5.505, 11.688], [6.567, 5.235, 12.226], [7.555, 4.034, 11.791], [7.524, 7.674, 7.342], [7.779, 2.079, 5.886], [0.487, 0.898, 7.713], [6.994, 9.061, 9.704], [9.393, 6.586, 13.09], [7.997, 10.326, 7.594], [5.934, 3.531, 6.868], [3.774, 6.914, 6.297], [8.965, 4.191, 9.093], [1.92, 2.514, 11.161], [2.805, 9.374, 12.371], [7.532, 3.424, 6.81], [4.085, 6.027, 12.279], [3.947, 5.738, 9.048], [5.308, 9.598, 5.937], [4.627, 8.132, 5.586], [0.841, 7.464, 6.689], [4.285, 0.281, 5.52], [6.899, 2.567, 11.549], [6.691, 10.411, 12.058], [1.363, 0.62, 13.552], [9.821, 2.55, 12.984], [4.343, 5.45, 5.833], [0.144, 6.14, 9.315], [5.514, 6.276, 11.559], [8.033, 4.487, 10.301], [1.5, 6.239, 12.481], [0.437, 2.467, 11.814], [2.654, 5.857, 10.06], [6.429, 1.881, 13.969], [1.712, 0.873, 5.455], [0.101, 7.109, 12.274], [8.875, 3.858, 12.7], [3.713, 3.048, 21.667], [6.477, 8.236, 18.258], [3.38, 4.546, 17.43], [8.913, 8.294, 23.621], [1.312, 8.313, 18.545], [10.21, 3.043, 23.25], [2.299, 8.296, 22.149], [4.962, 3.044, 23.251], [6.434, 10.044, 21.859], [6.394, 1.252, 18.468], [6.672, 8.684, 16.205], [8.962, 6.543, 21.664], [9.172, 9.974, 19.594], [8.913, 1.296, 23.621], [10.21, 6.543, 23.249], [10.211, 10.043, 23.25], [7.547, 1.294, 22.146], [1.446, 5.038, 17.98], [10.296, 1.181, 19.775], [3.656, 3.049, 19.444], [5.045, 1.329, 19.953], [8.962, 10.042, 21.664], [3.664, 8.296, 23.625], [6.498, 4.884, 18.152], [2.576, 9.987, 18.053], [3.664, 4.8, 23.625], [2.298, 4.797, 22.15], [3.971, 6.466, 19.478], [0.064, 6.796, 17.926], [0.854, 4.794, 23.672], [3.664, 1.297, 23.624], [8.913, 4.795, 23.622], [1.185, 6.546, 21.86], [7.849, 6.472, 17.948], [8.964, 3.044, 21.663], [6.107, 8.293, 23.669], [6.826, 1.127, 16.338], [6.435, 3.043, 21.861], [9.913, 2.37, 17.599], [4.961, 10.043, 23.25], [1.177, 1.184, 18.311], [7.794, 8.256, 19.93], [6.106, 1.293, 23.672], [2.583, 6.84, 18.034], [1.184, 3.044, 21.862], [1.185, 10.046, 21.861], [7.548, 4.794, 22.146], [7.798, 1.228, 20.02], [2.297, 1.295, 22.15], [9.212, 6.47, 19.501], [0.054, 9.792, 17.753], [7.547, 8.294, 22.146], [3.944, 10.052, 19.616], [2.571, 4.898, 20.006], [5.308, 10.005, 18.072], [3.713, 10.045, 21.666], [4.961, 6.543, 23.25], [6.434, 6.543, 21.859], [3.713, 6.547, 21.665], [7.824, 4.847, 19.959], [7.862, 10.072, 18.06], [0.855, 8.294, 23.673], [9.195, 9.852, 15.387], [2.53, 1.208, 19.992], [9.085, 2.988, 19.445], [5.112, 4.612, 19.557], [0.451, 4.658, 16.311], [0.855, 1.293, 23.674], [2.57, 8.339, 20.102], [6.106, 4.793, 23.672], [5.042, 8.237, 19.778], [4.526, 2.17, 17.704], [9.033, 6.587, 15.489], [5.343, 6.586, 17.906], [10.335, 8.314, 19.938], [3.25, 2.498, 15.133], [2.58, 3.894, 11.687], [1.835, 3.005, 18.418], [10.282, 4.668, 19.33], [8.341, 3.669, 15.524], [1.695, 1.864, 14.743], [9.919, 3.289, 16.081], [1.225, 0.998, 16.19], [0.301, 10.008, 15.941], [4.256, 10.279, 15.801], [1.481, 9.016, 14.949], [5.785, 3.928, 16.202], [7.734, 10.082, 16.254], [6.897, 2.715, 15.488], [4.102, 3.361, 16.413], [7.398, 3.04, 18.239]]}, "structure_after_r2SCAN": {"cell_angstrom": [10.5, 10.5, 29.0], "elements": "O Si O Si O O O O O O Si O Si O O O O Si O Si O O O Si O O Si O O O O Si Si Si O O Si O Si O O O O O O O Si Si Si O Si O Si Si O Si O O O O Si O Si Si O O O O O O Si O O Hf O O Hf Hf Hf Hf O Hf O O Hf O Hf Hf Hf Hf O Hf O O O Hf O O Hf Hf O O O O O O O O O O O Hf Hf O O O O O Hf O Hf Hf O Hf Hf O O O Hf O O O O O O O Hf O O O O O O O Ba O O O O O O O Al Al O Al Ba O O Al Al Al O", "tags": "0111001110100100101001000110011000001110001100011101000001111011111110112112122221121222211112211221122221221212112122212112111222211211111212111111111111111111111", "positions_angstrom": [[3.092, 1.121, 7.692], [1.336, 9.201, 13.257], [5.305, 5.839, 9.934], [5.993, 9.161, 10.993], [2.183, 6.984, 5.901], [3.866, 6.94, 7.942], [1.673, 2.272, 9.612], [10.401, 6.602, 10.678], [2.969, 1.176, 11.551], [9.058, 6.115, 8.61], [3.038, 10.131, 11.012], [5.565, 9.463, 7.534], [1.804, 0.98, 8.658], [0.115, 4.386, 9.066], [3.583, 2.873, 5.878], [0.832, 9.074, 6.54], [8.747, 1.034, 12.731], [8.568, 6.41, 7.1], [2.077, 10.188, 9.651], [7.041, 9.083, 8.096], [3.903, 4.361, 8.175], [0.214, 8.439, 12.39], [1.005, 6.893, 8.213], [4.42, 4.039, 6.661], [9.868, 6.897, 6.211], [5.944, 7.699, 11.708], [7.112, 1.174, 12.609], [9.535, 0.22, 5.532], [8.294, 2.97, 8.161], [-0.035, 2.208, 14.489], [4.519, 9.657, 10.525], [8.001, 0.454, 6.064], [0.483, 0.132, 6.266], [3.167, 1.306, 6.087], [6.786, 10.088, 5.326], [8.024, 4.979, 6.477], [2.694, 5.37, 11.7], [6.627, 5.119, 12.175], [7.601, 3.869, 11.863], [7.524, 7.674, 7.342], [7.779, 2.079, 5.886], [0.487, 0.898, 7.713], [6.961, 8.96, 9.678], [9.408, 6.242, 13.175], [7.997, 10.326, 7.594], [5.934, 3.531, 6.868], [3.774, 6.914, 6.297], [9.026, 4.103, 9.1], [1.912, 2.374, 11.23], [2.664, 9.104, 12.221], [7.532, 3.424, 6.81], [4.128, 5.848, 12.27], [3.947, 5.738, 9.048], [5.308, 9.598, 5.937], [4.627, 8.132, 5.586], [0.841, 7.464, 6.689], [4.285, 0.281, 5.52], [6.86, 2.457, 11.576], [6.61, 10.28, 11.946], [1.21, 0.276, 13.444], [9.769, 2.255, 13.021], [4.343, 5.45, 5.833], [0.161, 6.05, 9.262], [5.542, 6.142, 11.548], [8.266, 4.306, 10.427], [1.532, 6.081, 12.519], [0.43, 2.356, 11.88], [2.671, 5.791, 10.074], [6.372, 1.53, 13.95], [1.712, 0.873, 5.455], [0.054, 6.82, 12.318], [8.825, 3.599, 12.874], [3.428, 2.208, 21.697], [6.233, 7.411, 18.262], [3.168, 3.765, 17.547], [8.628, 7.455, 23.651], [1.047, 7.517, 18.564], [9.925, 2.204, 23.28], [2.014, 7.456, 22.179], [4.677, 2.204, 23.281], [6.149, 9.204, 21.889], [6.137, 0.428, 18.485], [6.53, 7.853, 16.224], [8.677, 5.703, 21.694], [8.888, 9.169, 19.635], [8.628, 0.457, 23.651], [9.925, 5.703, 23.279], [9.926, 9.203, 23.28], [7.262, 0.454, 22.176], [1.215, 4.239, 18.082], [10.04, 0.344, 19.803], [3.412, 2.22, 19.492], [4.785, 0.501, 19.962], [8.677, 9.203, 21.694], [3.379, 7.457, 23.655], [6.265, 4.071, 18.234], [2.335, 9.184, 18.052], [3.379, 3.961, 23.655], [2.013, 3.957, 22.18], [3.722, 5.634, 19.517], [-0.188, 5.976, 17.98], [0.569, 3.954, 23.702], [3.379, 0.457, 23.654], [8.629, 3.956, 23.652], [0.9, 5.706, 21.89], [7.62, 5.645, 17.977], [8.679, 2.204, 21.693], [5.822, 7.453, 23.699], [6.554, 0.345, 16.274], [6.15, 2.204, 21.891], [9.665, 1.565, 17.655], [4.676, 9.203, 23.28], [0.929, 0.379, 18.355], [7.524, 7.445, 19.93], [5.821, 0.454, 23.702], [2.329, 6.04, 18.084], [0.9, 2.204, 21.892], [0.9, 9.206, 21.891], [7.263, 3.954, 22.176], [7.523, 0.396, 20.047], [2.012, 0.456, 22.18], [8.959, 5.657, 19.543], [-0.166, 8.994, 17.674], [7.262, 7.455, 22.176], [3.686, 9.215, 19.648], [2.308, 4.07, 20.044], [5.065, 9.18, 18.084], [3.428, 9.206, 21.696], [4.676, 5.704, 23.28], [6.149, 5.704, 21.889], [3.428, 5.707, 21.695], [7.566, 4.013, 19.985], [7.629, 9.312, 18.051], [0.571, 7.455, 23.703], [8.971, 9.234, 15.334], [2.263, 0.37, 20.012], [8.815, 2.164, 19.498], [4.861, 3.775, 19.62], [0.274, 3.884, 16.39], [0.571, 0.454, 23.704], [2.293, 7.538, 20.123], [5.821, 3.953, 23.702], [4.78, 7.414, 19.785], [4.292, 1.365, 17.706], [8.828, 5.777, 15.57], [5.11, 5.752, 17.958], [10.067, 7.526, 19.942], [3.083, 1.862, 15.164], [2.606, 3.76, 11.672], [1.604, 2.186, 18.44], [10.018, 3.843, 19.384], [8.157, 2.987, 15.658], [1.504, 1.312, 14.816], [9.714, 2.545, 16.197], [0.996, 0.338, 16.179], [0.077, 9.34, 15.899], [3.945, 9.604, 15.89], [1.338, 8.569, 14.773], [5.583, 3.205, 16.3], [7.51, 9.31, 16.246], [6.723, 2.02, 15.609], [3.911, 2.64, 16.495], [7.151, 2.203, 18.248]]}, "run_times": ["melt and quench of 2 cells with the learned potential PET-MAD, 64 runs (163 atoms): 2,420 to 5,878 s each on 4 vCPUs (AMD EPYC, Intel Xeon).", "r²SCAN relaxation, 127 runs (163 atoms): 106 to 1,000 s each on 16 vCPUs (AMD EPYC, Intel Xeon).", "HSE06 single point, 4 runs (163 atoms): 404 to 1,352 s each on 16 vCPUs (AMD EPYC, Intel Xeon)."]}